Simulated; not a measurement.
{"formula": "La3Ag4Ga4", "space_group": "Immm", "property": "plasma frequency and Fermi velocity", "method": {"name": "r²SCAN", "program": "The DFT code and BoltzTraP2 26.3.1", "known_error": "In our tests on 28 metals, its plasma frequencies missed the measured ones by 13% in the median and were mostly too high, most of all in the magnets Fe and FeSn, at 1.7 and 2.6 times the measured."}, "notes": ["BoltzTraP2 interpolated the bands from 1056 irreducible k-points. The sums over the Fermi surface are at 300 K, without spin–orbit coupling. The plasma frequency is Drude's, unscreened. All electrons are taken to have one mean free path λ, which isn't calculated. Correlations that make electrons heavier are left out."], "structure": {"cell": {"a": 4.052, "b": 4.587, "c": 27.16}, "sites": [["La", "2a", 0, 0, 0], ["La", "4j", 0.5, 0, 0.3525], ["Ag", "4i", 0, 0, 0.2537], ["Ag", "4j", 0.5, 0, 0.0953], ["Ga", "4i", 0, 0, 0.4522], ["Ga", "4j", 0.5, 0, 0.1919]], "relaxed_in": "r²SCAN", "starting_structure": "a calculated one from the Alexandria database"}, "values": {"plasma_frequency_eV": 3.7, "rms_fermi_velocity_1e5_m_per_s": 4.25, "resistivity_times_mean_free_path_1e-16_ohm_m2": 16.2, "lowest_plasma_frequency_eV": 2.89, "highest_plasma_frequency_eV": 4.69, "resistivity_times_mean_free_path_along_best_axis_1e-16_ohm_m2": 9.9, "resistivity_times_mean_free_path_along_worst_axis_1e-16_ohm_m2": 30.5}, "ground_state": {"method": "r²SCAN", "program": "dft", "energy_above_hull_meV_per_atom": 74, "magnetic_order": "none"}, "notes_on_the_results": {"notes": ["The plasma frequency is 4.69 eV along a, 3.27 along b and 2.89 along c, with a root mean square of 3.70. On their own k-mesh, these sums have 0.67 states per eV and atom at the Fermi level.", "The resistivity times λ is 9.90 × 10⁻¹⁶ Ω m² along a, 19.4 along b and 30.5 along c, with a harmonic mean of 16.2."]}, "run_times": {"this_property": ["r²SCAN single point with band energies, 7 runs (11 atoms, 200 k-points): from 13 s (bands at 67 k-points) to 42 s (bands at 1,056 k-points) on 16 vCPUs (AMD EPYC), summing to 3.0 min.", "BoltzTraP2, band interpolation and Boltzmann transport, 4 runs (11 atoms, 10 bands): from 5 s (398 irreducible k-points) to 13 s (1,056 irreducible k-points) on 4 vCPUs (AMD EPYC), summing to 31 s.", "Together these used 50 vCPU-minutes."]}}